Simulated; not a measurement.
{"molecule": "PO2Cl", "what": "The cross section and rate for the ionisation of chlorodioxophosphorus by electrons, with its polarisability, in the gas", "formula": "ClO2P", "about": "Each species is calculated as one molecule in vacuum, in its lowest form found. Molecules are chosen to fill series, and some have never been made.", "series": ["The ions of MO2Cl, in the gas", "The ions of PO2X, in the gas", "The ions of POₙCl, in the gas"], "method": {"structure": "The lowest form found of the neutral, a singlet, from starts that the learned potential OrbMol-v2 proposed. It was relaxed in ωB97X-D3(BJ), in PySCF.", "cross_section": "The binary-encounter-Bethe (BEB) model of Kim and Rudd (Phys. Rev. A 50, 3954), a formula with no fitted constant, on the binding and kinetic energies of Hartree–Fock orbitals from PySCF 2.15.1. Those are in def2-TZVP. The level with the largest share (91%) of the orbital that ωB97X-D3(BJ)'s ion lacks is moved to ωB97M-V's vertical ionisation energy, as is any that lies above that, and the others keep Hartree–Fock's energies, which are often too deep. The rates depend strongly on those levels, so they're rougher than the peak. It's the total over all the ions that a collision gives, but leaves out excitation followed by autoionisation. Orbitals of like energies are listed together. Atoms beyond Ne have that basis uncontracted, and SBKJC core potentials, after Huo and Kim (Chem. Phys. Lett. 319, 576). Ionisation from those cores is left out.", "on_G₀W₀'s_levels": "The same sum, on ωB97X-D3(BJ)'s orbitals in that basis, with their binding energies from PySCF's G₀W₀ (density-fitted, by analytic continuation), and with no level moved. Each estimates a band of the photoelectron spectrum, without spin–orbit coupling, though beyond about 20 eV a real band often breaks up into satellites. Levels that DFT puts deeper than 40 eV only keep DFT's energies, and are marked so. A level's make-up is Löwdin's, in the free atoms' orbitals.", "dipole_and_polarisability": "ωB97M-V without its VV10 term, in PySCF, with all electrons in x2c-TZVPPall and diffuse functions. The polarisability is the electronic part alone, from the dipole in small static fields."}, "checks_against_measurements": ["On 13 measured peak cross sections of main-group molecules (etchants, CO2 and halides of Si, Ga, Ge and Sn), BEB on Hartree–Fock's levels is off by a mean of 1.54 Å² (20.6%), and it misses the limits that were set beforehand (20% in values, 50% in their differences, and 85% of those with the right sign). Its mean signed error is -9.8%, and its largest is 3.71 Å². Its differences between related molecules are 38% off, and 10 of the 11 that are clearly not zero have the right sign. On those 13, BEB on G₀W₀'s levels is off by 22.7%, and misses the limits too. On 7 more (alcohols, oxides of nitrogen and C2H2), which are too few to judge, the two are off by 12.5% and 20.6%, or 16.1% and 19.5% with a rough value for SiMe4.", "The rates, and the cross sections away from the peak, aren't checked.", "On 240 measured photoelectron bands up to 20 eV, of 50 small closed-shell molecules with no metal (matched in order), G₀W₀ is off by a mean of 0.24 eV (1.6%) and at most 1.0 eV, which passes the limit of 3% that was set beforehand. On 58 measured first bands of closed shells, many with heavy atoms, G₀W₀ is off by a mean of 0.15 eV (1.3%) and at most 0.5 eV, which passes the limit of 3% that was set beforehand. Radicals' aren't checked.", "On 16 measured polarisabilities (of hydrides, halides, three metallocenes and OsO4), ωB97M-V is off by a mean of 0.31 Å³ (3.6%), which passes the limit of 6% that was set beforehand, as do its trends. It had no case like this one, so this counts as unchecked."], "vertical_ionisation_energy_eV": {"ωB97M-V": 12.43, "PBE0-D3(BJ)": 12.15, "r²SCAN-D4": 11.87, "B2GP-PLYP-D3(BJ)": 12.51, "CCSD(T)": 12.44}, "Hartree–Fock_orbitals_[binding_eV,kinetic_eV,electrons]": [[13.7, 47.2, 2, "moved to the ionisation energy"], [14.3, 57.2, 2], [14.6, 30.7, 2], [14.9, 52.4, 2], [15.5, 43.3, 2], [17.1, 36.5, 2], [17.6, 56.6, 2], [18.2, 43.3, 2], [21.2, 40.9, 2], [32.3, 17.4, 2], [37.0, 74.1, 2], [38.6, 61.5, 2], [560.5, 794.5, 4]], "BEB_cross_section_Å²": {"15 eV": 0.214, "20 eV": 1.54, "30 eV": 4.03, "50 eV": 6.44, "70 eV": 7.24, "100 eV": 7.38, "200 eV": 6.21, "500 eV": 3.8, "1000 eV": 2.34}, "its_peak": {"eV": 90, "Å²": 7.4}, "BEB_rate_coefficient_for_Maxwellian_electrons_m³_per_s": {"kT = 2 eV": {"value": 4e-17, "with_the_methods'_highest_and_lowest_ionisation_energies": [3.9e-17, 4.8e-17]}, "kT = 3 eV": {"value": 5.5e-16, "with_the_methods'_highest_and_lowest_ionisation_energies": [5.5e-16, 6.1e-16]}, "kT = 5 eV": {"value": 5.4e-15, "with_the_methods'_highest_and_lowest_ionisation_energies": [5.4e-15, 5.7e-15]}, "kT = 10 eV": {"value": 3.8e-14, "with_the_methods'_highest_and_lowest_ionisation_energies": [3.8e-14, 3.9e-14]}}, "on_G₀W₀'s_levels": {"G₀W₀_levels_[binding_eV,kinetic_eV,electrons,make-up]": [[12.5, 54.6, 2, "69% O 2p, 29% Cl 3p"], [13.2, 59.8, 2, "96% O 2p"], [13.6, 54.3, 2, "74% O 2p, 20% Cl 3p"], [13.7, 32.6, 2, "75% Cl 3p, 23% O 2p"], [14.3, 41.7, 2, "53% Cl 3p, 43% O 2p"], [15.8, 54.3, 2, "66% O 2p"], [16.0, 34.2, 2, "43% O 2p, 36% P 3p"], [16.6, 47.1, 2, "54% O 2p"], [19.3, 37.5, 2, "31% Cl 3p, 21% O 2p"], [27.7, 19.0, 2, "76% Cl 3s"], [31.5, 75.3, 2, "71% O 2s, 24% P 3p"], [33.0, 59.1, 2, "61% O 2s, 25% P 3s"], [523.9, 793.8, 4, "100% O 1s", "DFT's"]], "BEB_cross_section_Å²": {"15 eV": 0.393, "20 eV": 2.07, "30 eV": 4.82, "50 eV": 7.46, "70 eV": 8.26, "100 eV": 8.32, "200 eV": 6.92, "500 eV": 4.2, "1000 eV": 2.58}, "its_peak": {"eV": 86, "Å²": 8.38}, "BEB_rate_coefficient_for_Maxwellian_electrons_m³_per_s": {"kT = 2 eV": 5.8e-17, "kT = 3 eV": 7.6e-16, "kT = 5 eV": 7e-15, "kT = 10 eV": 4.6e-14}, "agreement": "Its first level, at 12.53 eV, is 1% above ωB97M-V's vertical ionisation energy. Its peak is 13% above that on Hartree–Fock's levels, and its rate at kT = 3 eV is 37% above theirs."}, "in_ωB97M-V": {"dipole_moment_D": 2.26, "mean_polarisability_Å³": 6.05}, "atoms_in_ωB97X-D3(BJ)_Å": "P 0.000 0.000 0.000; O 0.400 -1.015 -0.953; O -0.052 1.447 -0.027; Cl -0.610 -0.757 1.716", "run_times": ["ωB97X-D3(BJ) relaxations of a neutral species, with its vibrations, and its single points in four functionals and with spin–orbit coupling, and its ions at that structure, its Hartree–Fock orbitals and its dipole in small fields, in PySCF (4 atoms): 146 s on 4 vCPUs (AMD EPYC).", "ωB97X-D3(BJ) single points of a neutral and its cation, with the neutral's Hartree–Fock orbitals and G0W0 levels, in PySCF (4 atoms): 27 s on 4 vCPUs (AMD EPYC)."]}